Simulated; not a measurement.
{"formula": "Ag4PuF10", "space_group": "I4/m", "property": "band gap", "method": {"name": "HSE06, without phonons or spin–orbit coupling", "program": "dft", "known_error": "We have no test on such magnets, and in our tests on four magnetic dioxides of actinides HSE06 missed the measured gap by 0.3 eV on average."}, "notes": ["The least direct gap is taken within one spin.", "HSE06 with spin–orbit coupling isn't set up here for magnets.", "Spin–orbit coupling, which is left out, splits a partly filled f shell, and may change this gap markedly.", "Coordinates of k are in the reciprocal axes of the conventional cell.", "The remaining notes are on the crystal's structure and ground state.", "A partly filled 5f shell has several states in r²SCAN, and a calculation can end in one that is up to 0.1 eV per atom above the lowest, with another gap and another ranking of the magnetic orders.", "Without a U, r²SCAN can turn an insulating oxide or halide with moments into a metal.", "r²SCAN can give a metal moments that are too large, or that the real one lacks, and can choose the wrong order."], "caution": "The crystal's structure or ground state is in some doubt; see the notes after the results.", "values": {"band_gap_eV": 0.29, "gap_type": "indirect", "valence_top_at": "Γ", "conduction_bottom_at": "zone-boundary point k = (0.5, 0.5, 0.5)", "least_direct_gap_eV": 0.43, "least_direct_gap_at": "zone-boundary point k = (1, 0, 0)", "band_gap_with_spin_orbit_eV": null}, "structure": {"cell": {"a": 8.743, "c": 5.518}, "sites": [["Ag", "8h", 0.1934, 0.4115, 0], ["Pu", "2a", 0, 0, 0], ["F", "4d", 0, 0.5, 0.25], ["F", "16i", 0.1173, 0.171, 0.2401]], "relaxed_in": "r²SCAN", "starting_structure": "a calculated one from the Alexandria database"}, "ground_state": {"method": "r²SCAN", "program": "dft", "energy_above_hull_meV_per_atom": 21, "band_gap_eV": 0.0, "band_gap_with_spin_orbit_eV": 0.0, "magnetic_order": "ferrimagnetic", "kind_of_order_is_decided_in_this_method": false}, "notes_on_the_results": {"notes": ["Both edges belong to the majority spin.", "The remaining notes are on the crystal's structure and ground state.", "The ground state's moments on plutonium are the spins alone, without the orbital moments that spin–orbit coupling brings. The real moments on plutonium, and their order, may be quite different, or they may vanish.", "The magnetic order is undecided, since the lowest states are too close to rank with confidence.", "The ground state's Fermi level lies about 0.2 eV below a gap of about 1.0 eV, with 2 holes between them for every 15 atoms. r²SCAN puts the filled 5f levels of plutonium too high and the empty ones too low, which can close a gap, and then makes its magnetic order unreliable.", "Spin–orbit coupling takes the ground state's density of states at the Fermi level from 0.49 to 0.66 per eV per atom. So large a change may come from a sharp peak, and is then unreliable."]}, "run_times": {"this_property": ["HSE06 single point with band energies, 3 runs (15 atoms, 81 k-points, spin-polarised): from 3.1 min (bands at 3 k-points) to 8.2 min (bands at 8 k-points) on 16 vCPUs (Intel Xeon), summing to 18 min.", "PBEsol+U single point, 2 runs (15 atoms, 3×3×3 k-mesh, spin-polarised): 17 to 26 s each on 4 vCPUs (Intel Xeon).", "PBEsol+U search for the lowest filling of the orbitals (15 atoms, 3×3×3 k-mesh, spin-polarised, light settings): 2.0 min on 4 vCPUs (Intel Xeon).", "Together these used 5.1 vCPU-hours."]}}